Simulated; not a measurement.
{"formula": "SrCaP2", "space_group": "P-62m", "property": "dielectric response", "method": {"name": "r²SCAN perturbation theory for the field, and r²SCAN+rVV10 finite displacements for the vibrations, at 0 K", "program": "dft", "known_error": "In our tests against measurements, in r²SCAN, electronic permittivities of main-group and closed-shell compounds were typically 4% too high (65 crystals), and static ones under 20 were 4% off (85, mostly measured at room temperature)."}, "notes": ["In our tests on crystals that have gaps under 1.5 eV and no Pb or Bi, the electronic permittivity was up to 40% off.", "The indices and the reflectance, at normal incidence, hold well below the gap and above the vibrations, and the polarisability is by Clausius and Mossotti's relation. A single permittivity is a mean over directions, and the single index and the reflectance follow from the mean electronic permittivity. The principal indices are listed lowest first, and the birefringence is their spread.", "Tensors have x along a and y in the plane of a and b, and a Born tensor is that of the atom at its site's listed position, with a row for each direction of the field. An element's sites are numbered in the structure's order.", "The listed frequencies are harmonic, at Γ and transverse, with each degenerate set given once. Stability away from Γ wasn't calculated.", "The static permittivity is for a cell that keeps its shape, so it leaves out any part from a piezoelectric strain."], "caution": "Some of these results are doubtful; see the notes after them.", "structure": {"cell": {"a": 7.794, "c": 5.924}, "sites": [["Sr", "3f", 0.3618, 0, 0], ["Ca", "3g", 0.6927, 0, 0.5], ["P", "2e", 0, 0, 0.194], ["P", "4h", "1/3", "2/3", 0.3093]], "relaxed_in": "r²SCAN+rVV10", "starting_structure": "a calculated one, made by putting other elements into a structure from the Materials Project or the Crystallography Open Database and relaxing it with the learned potential PET-OMat"}, "values": {"static_permittivity": 11.2, "electronic_permittivity": 6.88, "ionic_permittivity": 4.36, "refractive_index": 2.62, "principal_refractive_indices": [2.439, 2.439, 2.956], "birefringence": 0.517, "reflectance_below_the_gap": 0.201, "electronic_polarisability_Å3_per_formula_unit": 16.4, "static_permittivity_tensor": [[9.68, 0, 0], [0, 9.68, 0], [0, 0, 14.3]], "electronic_permittivity_tensor": [[5.95, 0, 0], [0, 5.95, 0], [0, 0, 8.74]], "born_charges_e": [{"site": "Sr", "mean": 2.22, "tensor": [[2.06, 0, 0], [0, 2.12, 0], [0, 0, 2.49]]}, {"site": "Ca", "mean": 1.98, "tensor": [[2.12, 0, 0], [0, 2.07, 0], [0, 0, 1.74]]}, {"site": "P1", "mean": -2.1, "tensor": [[-2.08, 0, 0], [0, -2.08, 0], [0, 0, -2.15]]}, {"site": "P2", "mean": -2.1, "tensor": [[-2.1, -0.01, 0], [0.01, -2.1, 0], [0, 0, -2.11]]}], "infrared_active_frequencies_cm-1": [124, 147, 152, 167, 182, 216, 231, 240, 250], "permittivity_that_each_adds": [0.03, 0.08, 0.14, 0.04, 1.19, 0.59, 0.31, 1.07, 0.9], "other_optical_frequencies_cm-1": [115, 124, 126, 158, 158, 180, 207, 212, 212, 213, 385, 419, 424], "highest_polar_longitudinal_frequency_cm-1": 307}, "ground_state": {"method": "r²SCAN+rVV10", "program": "dft", "energy_above_hull_meV_per_atom": 0, "magnetic_order": "none"}, "notes_on_the_results": {"notes": ["The least direct gap is only 1.40 eV in r²SCAN+rVV10, whose gaps are usually too narrow, so the electronic permittivity and the figures that grow with it may be too large. In our tests r²SCAN's ε∞ was 7% above measurement in GaAs, but 29% in Cu₂O, whose band edge has d states.", "Of the 4.36 that the ions add to the mean permittivity, 1.19 comes from the vibration at 182 cm⁻¹ (kinetic energy 54% P and 44% Sr), 1.07 from that at 240 cm⁻¹ (70% P and 28% Ca) and 0.90 from that at 250 cm⁻¹ (60% P and 39% Ca). The lowest vibration that adds 0.1 or more is at 152 cm⁻¹ (45% Sr, 43% Ca and 13% P), and adds 0.14. The polar vibrations' mean frequency, weighted by what each adds and taken over inverse squares, is 209 cm⁻¹.", "The lowest optical vibration's kinetic energy is 95% Sr, and the highest one's 100% P.", "The remaining notes are on the crystal's structure and ground state.", "At its size, the gap in r²SCAN+rVV10 is typically 20 to 40% too narrow, by our tests, and can be under half the real one."]}, "run_times": {"this_property": ["r²SCAN+rVV10 finite-difference Γ-point phonons with their ground state (12 atoms, 96 k-points): 50 s on 16 vCPUs (AMD EPYC).", "r²SCAN DFPT permittivity and Born charges with their ground state (12 atoms, 96 k-points, further k-points of its own for the field's response): 45 s on 16 vCPUs (AMD EPYC).", "Together these used 25 vCPU-minutes."]}}